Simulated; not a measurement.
{"formula": "Ca2InAlSe5", "space_group": "Cmc2_1", "property": "effective masses", "method": {"name": "r²SCAN+rVV10 without spin–orbit coupling or phonons, as the bare bands' conductivity masses, averaged over each edge's carriers at 300 K", "program": "The DFT code and BoltzTraP2 26.3.1", "known_error": "In our tests against HSE06 with spin–orbit coupling, r²SCAN's mean masses were 8% off for the electrons of 12 semiconductors and 13% off for the holes of nine, which were mostly too light."}, "notes": ["A carrier's mass is the harmonic mean over directions.", "The distance to the next band is the least at one k-point, among the states within 0.1 eV of the edge.", "Spin–orbit coupling on its heavy atoms can change the masses markedly.", "Coordinates of k are in the reciprocal axes of the conventional cell.", "The remaining notes are on the crystal's structure and ground state.", "The gap in r²SCAN+rVV10 is typically 20 to 30% too narrow, by our tests."], "caution": "Some of these results are doubtful; see the notes after them.", "structure": {"cell": {"a": 3.936, "b": 17.817, "c": 12.493}, "sites": [["Ca", "4a", 0, 0.1085, 0], ["Ca", "4a", 0, 0.1259, 0.3525], ["In", "4a", 0, 0.2141, 0.6382], ["Al", "4a", 0, 0.4402, 0.2378], ["Se", "4a", 0, 0.0447, 0.628], ["Se", "4a", 0, 0.2821, 0.9887], ["Se", "4a", 0, 0.3114, 0.2929], ["Se", "4a", 0, 0.3608, 0.6705], ["Se", "4a", 0, 0.5026, 0.4018]], "relaxed_in": "r²SCAN+rVV10", "starting_structure": "a calculated one from the Alexandria database"}, "values": {"electron_mass_mₑ": 0.66, "electron_masses_by_direction_mₑ": {"along c": 0.52, "along a": 0.68, "along b": 0.85}, "electron_density_of_states_mass_mₑ": 1.1, "effective_density_of_conduction_states_at_300_K_per_cm3": 3e+19, "conduction_bottom_at": "near k = (0.39, 0, 0)", "distance_to_the_next_conduction_band_eV": 0.28, "hole_mass_mₑ": 1.4, "hole_masses_by_direction_mₑ": {"along c": 0.81, "along a": 1.6, "along b": 5.1}, "hole_density_of_states_mass_mₑ": 2.9, "effective_density_of_valence_states_at_300_K_per_cm3": 1.2e+20, "valence_top_at": "near k = (0.2, 1, 0)", "distance_to_the_next_valence_band_eV": 0.01}, "ground_state": {"method": "r²SCAN+rVV10", "program": "dft", "energy_above_hull_meV_per_atom": 36, "magnetic_order": "none"}, "notes_on_the_results": {"notes": ["HSE06 puts the conduction bottom at Γ, so the electrons' masses may differ from these."]}, "run_times": {"this_property": ["r²SCAN+rVV10 single point with band energies, 6 runs (18 atoms, 24 k-points): from 20 s (bands at 34 k-points) to 1.8 min (bands at 320 k-points) on 16 vCPUs (AMD EPYC), summing to 5.8 min.", "r²SCAN+rVV10 single point with band energies (18 atoms, 24 k-points, bands at 1 k-point): 16 s on 4 vCPUs (AMD EPYC).", "BoltzTraP2, band interpolation and Boltzmann transport (18 atoms, 8 bands, 523 irreducible k-points): 16 s on 4 vCPUs (AMD EPYC).", "Together these used 95 vCPU-minutes."]}}